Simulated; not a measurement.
{"formula": "Fe2TiTe3", "space_group": "P2_1/m", "property": "orbital make-up of the electronic states", "method": {"name": "r²SCAN+rVV10, with Löwdin's projections of the states", "program": "our DFT code", "known_error": "In our tests on 61 crystals, our DFT code and VASP agreed within 0.05 eV on a centre and 1 point on a share nine times in ten, but another choice of orbitals often changes a share by 10 to 60% of itself, and typically moves a centre by 0.1 eV, or by 0.3 for an early metal's d and 0.7 for a metal's p."}, "notes": ["Our DFT code projects the states on free atoms' orbitals, made orthogonal by Löwdin's method, and our own script averages over energy, so counts and shares are approximate.", "A shell's centre is the mean energy of the middle 80% of its filled states, over all its element's atoms, and its marks are the means around their 10% and 90% points. Its count includes its share of the bonds, so a formally empty shell has one too.", "Energies are from the Fermi level, and states are counted down to −12 eV, or −17 for Ti 3d, Te 5s and Te 5p. A shell may have gaps between its marks, so its centre is a mean and needn't be a level. Weight in a distant band can pull a mark far out, and the centre too.", "Densities of states are of both spins, and are converged to about 5%, except beside narrow peaks and in dips. Those at the Fermi level are averaged over about 0.1 eV, so beside a steep edge they take in its tail.", "The rest of the states lies in shells that aren't named, such as most elements' outer s, or in no orbital, as between the atoms. Most metals' empty p shells aren't projected on, so their neighbours' counts and shares take in part of that weight.", "These states are calculated without spin–orbit coupling, which would split Te 5p.", "The remaining notes are on the crystal's structure and ground state.", "r²SCAN+rVV10 can give a metal moments that are too large, or that the real one lacks, and can choose the wrong order.", "r²SCAN puts the magnetic metals Cr, Fe and Co too low in energy beside many of their compounds, so this crystal's energy above the hull may be too high."], "structure": {"cell": {"a": 7.828, "b": 3.706, "c": 10.396, "beta": 104.21}, "sites": [["Fe", "2e", 0.0334, 0.25, 0.4319], ["Fe", "2e", 0.6079, 0.25, 0.091], ["Ti", "2e", 0.2239, 0.25, 0.7101], ["Te", "2e", 0.5813, 0.25, 0.8346], ["Te", "2e", 0.7161, 0.25, 0.4852], ["Te", "2e", 0.949, 0.25, 0.1695]], "relaxed_in": "r²SCAN+rVV10", "starting_structure": "a calculated one from the Alexandria database"}, "values": {"filled_shells": {"Fe 3d": {"electrons_per_atom": 6.7, "centre_eV": -2.94, "lower_mark_eV": -4.6, "upper_mark_eV": -0.8}, "Ti 3d": {"electrons_per_atom": 2.9, "centre_eV": -1.98, "lower_mark_eV": -5.3, "upper_mark_eV": -0.5}, "Te 5s": {"electrons_per_atom": 1.8, "centre_eV": -11.65, "lower_mark_eV": -12.4, "upper_mark_eV": -7.7}, "Te 5p": {"electrons_per_atom": 4.5, "centre_eV": -3.24, "lower_mark_eV": -5.3, "upper_mark_eV": -1.2}}, "states_at_the_fermi_level_per_eV_per_atom": 0.22, "mean_states_per_eV_per_atom_in_ranges_from_the_fermi_level": {"−1.5 to 0 eV": 0.75, "−0.3 to 0 eV": 0.3, "0 to 0.3 eV": 0.17, "0 to 1.5 eV": 0.76}, "shares_at_the_fermi_level_percent": {"Ti 3d": 35, "Te 5p": 31, "Fe 3d": 29, "Te 5s": 1, "the rest": 4}, "states_at_the_fermi_level_per_eV_per_atom_of_its_element": {"Fe 3d": 0.19, "Ti 3d": 0.46, "Te 5s": 0.003, "Te 5p": 0.14}}, "ground_state": {"method": "r²SCAN+rVV10", "program": "our DFT code", "energy_above_hull_meV_per_atom": 53, "magnetic_order": "antiferromagnetic"}, "notes_on_the_results": {"notes": ["Within 1.5 eV of the Fermi level the density of states, per eV and atom and averaged over about 0.1 eV, is highest (1.37) at +1.45 eV. Within 1.5 eV of the Fermi level it is lowest (0.15) at +0.15 eV."]}, "run_times": {"this_property": ["Our DFT code, r²SCAN+rVV10 single point with density of states (24 atoms, 150 k-points, 648-point k-mesh for the density of states, spin-polarised): 3.5 min on 16 vCPUs (AMD EPYC)."]}}